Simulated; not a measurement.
{"guest": "H", "face": "tetragonal WSi₂(112)", "about": "H on the face and between the atoms under it. That bears on whether it gathers at the face of a growing film of WSi2, or is buried in it. The face was cut from the crystal with a = 3.23, c = 7.86 Å, with Si outermost. Its outer atoms shift off their symmetric places, in patterns that lie within 0.02 eV a cell of one another.", "coverage": "1 H atom in the cell, or 1.2 on each nm²", "method": "Plane-wave PAW DFT in VASP 6.6.1, with its usual datasets at 450 eV. rev-vdW-DF2 made the structures, from the proposals of the learned potential PET-MAD. RPBE, BEEF-vdW and r²SCAN+rVV10 are single points on those, with all lengths scaled to each one's own lattice. The face is an ideal one, in a small cell with no other defect, and energies are electronic unless they say otherwise. The slab is W20Si48, 10.4 Å thick with its lowest 20 atoms held, in a cell of 0.83 nm² by 24 Å. Its k-mesh is 3×2 shifted for structures and 4×4 shifted for energies, which are extrapolated from a Gaussian smearing of 0.2 eV, and have a dipole correction. The slab's runs have no spin, and each state was tested for a magnet from one start in rev-vdW-DF2. Against rev-vdW-DF2's, lengths are +0.5% in RPBE, +0.0% in BEEF-vdW, -0.6% in r²SCAN+rVV10. A depth is measured from the surface that a ball of radius 4 Å traces as it rolls over the film's nuclei. An atom is on the face where that is negative, shallow down to 2.15 Å, and deep from there to 4.3 Å.", "search": "PET-MAD relaxed 224 starts of the atom, on the face and under it, and found 27 minima that leave the other atoms on their sites. DFT relaxed the lowest few of each zone, and also started in up to three shallow holes where PET-MAD has no minimum. A zone's state is the lowest that ended there. Any structure in which whole planes of the film had slid was set aside, even if lower, since these values are for the unfaulted film. PET-MAD then tried 25 bands between near minima, and 48 pushes of the atom. A top is the highest saddle that DFT converged on the lowest route that was found between two states, and was followed down on both sides. A route may begin at any site on the face whose depth is less than −0.8 Å, since moves along the face are taken to be easier. A lower state or route may exist, and a hop this near the face needn't have the bulk's barrier.", "known_errors": ["Our check against measurements, mostly quoted ones, had only lone atoms in pure metals, with no halogen and only two on a lattice site. It added the interstitials' zero-point energies. For the deepest H's energy against the enthalpy of solution in the bulk, in 14 cases (H), rev-vdW-DF2 was off by a mean 0.11 eV (24% of their mean size), and by 21% in the changes between them, which met our mark. The first figure is 42% in RPBE, 52% in BEEF-vdW and 23% in r²SCAN+rVV10. For the face's state against the deepest, beside the enthalpy of segregation, in 15 cases (C, S, Si and H), rev-vdW-DF2 was off by a mean 0.29 eV (23% of their mean size), and by 56% in the changes between them, which missed our mark. The first figure is 25% in RPBE, 25% in BEEF-vdW and 30% in r²SCAN+rVV10. Those on a lattice site were off by 0.70 eV (50%) and 0.75 eV (79%), against measurements that we had marked beforehand as weak.", "For the barriers against measured ones, most of which are of diffusion in the bulk and were set beside the inner hop's, in 15 cases (C, H, N and O), rev-vdW-DF2 was off by a mean 0.24 eV (18% of their mean size), and by 34% in the changes between them, which missed our mark. The first figure is 17% in RPBE, 19% in BEEF-vdW and 19% in r²SCAN+rVV10.", "In random samples, the differences between a case's states and tops moved by a mean 0.01 eV (1% of their mean size) and at most 0.10 eV, in 174 cases, with two more k-points each way in rev-vdW-DF2. Lone atoms' formation energies then moved by a mean 0.01 eV (1% of their mean size) and at most 0.14 eV, in 171 cases. The Bader charges' grid wasn't tested.", "Our DFT code, a second code with its own datasets, differed on the energies between states and tops by a mean 0.02 eV (1% of their mean size) and at most 0.14 eV, in 122 cases, and in r²SCAN+rVV10 by a mean 0.02 eV (1% of their mean size) and at most 0.15 eV, in 122 cases. It didn't repeat the formation energies.", "On lattice sites, a larger slab moved those differences in rev-vdW-DF2 by a mean 0.11 eV (13% of their mean size) and at most 0.53 eV, in 18 cases, and the formation energies by a mean 0.09 eV (5% of their mean size) and at most 0.59 eV, in 20 cases.", "Between the atoms, a larger slab moved those differences in rev-vdW-DF2 by a mean 0.08 eV (4% of their mean size) and at most 0.37 eV, in 9 cases, and the formation energies by a mean 0.05 eV (4% of their mean size) and at most 0.20 eV, in 9 cases.", "With three times the starts, on the same potential, 1 of 119 states and 1 of 15 tops were new or over 0.05 eV lower."], "states": {"on the face": {"formation_energy_eV": {"from": "½ H2, in the gas", "rev-vdW-DF2": -0.61, "RPBE": -0.56, "BEEF-vdW": -0.58, "r²SCAN+rVV10": -0.75, "range": "0.19 eV, 30% of their mean size", "signs": "agree"}, "in_rev-vdW-DF2": {"depth_Å": -1.51, "height_over_the_clean_face's_outermost_atoms_Å": 1.61, "nearest_neighbours_Å": {"Si": [1.51]}, "bader_charge_e": -0.58, "largest_move_of_a_film_atom_Å": 0.23, "strain_energy_of_the_film_without_its_guests_on_the_structures_mesh_eV": 0.05, "wavenumbers_cm-1": "508 594 2013", "it_and_its_neighbours_Å": "H 0.00 0.00 1.61; Si -0.06 -0.07 0.10"}}, "shallow": {"formation_energy_eV": {"from": "½ H2, in the gas", "rev-vdW-DF2": 0.66, "RPBE": 0.81, "BEEF-vdW": 0.87, "r²SCAN+rVV10": 0.68, "range": "0.21 eV, 28% of their mean size", "signs": "agree"}, "energy_over_that_on_the_face_eV": {"rev-vdW-DF2": 1.28, "RPBE": 1.36, "BEEF-vdW": 1.45, "r²SCAN+rVV10": 1.43, "range": "0.17 eV, 12% of their mean size", "signs": "agree"}, "in_rev-vdW-DF2": {"depth_Å": 1.76, "height_over_the_clean_face's_outermost_atoms_Å": -2.76, "nearest_neighbours_Å": {"Si": [1.76, 1.82], "W": [1.79]}, "bader_charge_e": -0.52, "largest_move_of_a_film_atom_Å": 0.53, "strain_energy_of_the_film_without_its_guests_on_the_structures_mesh_eV": 0.47, "wavenumbers_cm-1": "498 1043 1552", "it_and_its_neighbours_Å": "H 0.00 0.00 -2.76; Si 0.00 -0.53 -1.07; W 0.00 1.75 -3.15; Si 0.00 -0.55 -4.50"}}, "deep": {"formation_energy_eV": {"from": "½ H2, in the gas", "rev-vdW-DF2": 0.99, "RPBE": 1.13, "BEEF-vdW": 1.2, "r²SCAN+rVV10": 1.03, "range": "0.21 eV, 19% of their mean size", "signs": "agree"}, "energy_over_that_on_the_face_eV": {"rev-vdW-DF2": 1.61, "RPBE": 1.69, "BEEF-vdW": 1.78, "r²SCAN+rVV10": 1.78, "range": "0.17 eV, 10% of their mean size", "signs": "agree"}, "in_rev-vdW-DF2": {"depth_Å": 2.94, "height_over_the_clean_face's_outermost_atoms_Å": -3.57, "nearest_neighbours_Å": {"Si": [1.77, 1.86], "W": [1.84, 1.9]}, "bader_charge_e": -0.56, "largest_move_of_a_film_atom_Å": 0.26, "strain_energy_of_the_film_without_its_guests_on_the_structures_mesh_eV": 0.35, "wavenumbers_cm-1": "920 1020 1338", "it_and_its_neighbours_Å": "H 0.00 0.00 -3.57; Si 1.25 0.18 -2.34; W -1.19 1.33 -3.13; Si -1.28 -1.00 -4.47; W 1.10 0.20 -5.11"}}}, "barriers": {"rates": "By transition-state theory for one atom, at kT/h over the highest in free energy of the top and the two states, with no tunnelling or count of equivalent paths. Only that atom vibrates, harmonically and as in rev-vdW-DF2, with modes under 50 cm⁻¹ raised to that. At a top it has the two modes across its own motion.", "°C": [200, 300, 400], "from the face to the shallow state": {"route": "PET-MAD's route has 2 saddles, of which DFT tried the highest 2. DFT tried the tops of 3 routes.", "inward": {"barrier_eV": {"rev-vdW-DF2": 1.79, "RPBE": 1.9, "BEEF-vdW": 2.0, "r²SCAN+rVV10": 2.01, "range": "0.22 eV, 11% of their mean size"}, "rev-vdW-DF2_zero_point_change_to_the_top_eV": -0.05, "rev-vdW-DF2_prefactor_at_300_°C_per_s": "1.1e+13", "log10_rate_constant_per_s": {"rev-vdW-DF2": [-5.6, -2.3, 0.0], "RPBE": [-6.8, -3.3, -0.8], "BEEF-vdW": [-7.8, -4.2, -1.6], "r²SCAN+rVV10": [-7.9, -4.2, -1.6], "range": [2.3, 1.9, 1.6]}}, "outward": {"barrier_eV": {"rev-vdW-DF2": 0.52, "RPBE": 0.54, "BEEF-vdW": 0.55, "r²SCAN+rVV10": 0.58, "range": "0.06 eV, 11% of their mean size"}, "rev-vdW-DF2_zero_point_change_to_the_top_eV": -0.05, "rev-vdW-DF2_prefactor_at_300_°C_per_s": "1.3e+13", "log10_rate_constant_per_s": {"rev-vdW-DF2": [8.0, 9.0, 9.6], "RPBE": [7.8, 8.8, 9.5], "BEEF-vdW": [7.6, 8.6, 9.4], "r²SCAN+rVV10": [7.3, 8.4, 9.1], "range": [0.7, 0.6, 0.5]}}, "top_in_rev-vdW-DF2": {"depth_Å": 1.07, "height_over_the_clean_face's_outermost_atoms_Å": -1.81, "nearest_neighbours_Å": {"Si": [1.63, 1.82], "W": [1.74]}, "bader_charge_e": -0.66, "largest_move_of_a_film_atom_Å": 0.46, "strain_energy_of_the_film_without_its_guests_on_the_structures_mesh_eV": 0.71, "wavenumbers_cm-1": "374 1990", "it_and_its_neighbours_Å": "H 0.00 0.00 -1.81; Si 0.14 -1.53 -1.26; W 0.14 1.07 -3.18; Si 0.13 1.15 -0.40"}, "minima_on_its_two_sides_in_rev-vdW-DF2": {"outer": {"is": "shallow", "depth_Å": 0.76, "eV_against_the_top_on_the_structures_mesh": -0.13}, "inner": {"is": "shallow", "depth_Å": 1.79, "eV_against_the_top_on_the_structures_mesh": -0.51}}}, "from the shallow state to the deep state": {"route": "PET-MAD's route has 1 saddle. DFT tried the tops of 2 routes.", "inward": {"barrier_eV": {"rev-vdW-DF2": 0.39, "RPBE": 0.38, "BEEF-vdW": 0.38, "r²SCAN+rVV10": 0.4, "range": "0.02 eV, 5% of their mean size"}, "rev-vdW-DF2_zero_point_change_to_the_top_eV": -0.02, "rev-vdW-DF2_prefactor_at_300_°C_per_s": "8.6e+12", "log10_rate_constant_per_s": {"rev-vdW-DF2": [9.0, 9.7, 10.2], "RPBE": [9.1, 9.8, 10.3], "BEEF-vdW": [9.1, 9.8, 10.3], "r²SCAN+rVV10": [8.9, 9.6, 10.1], "range": [0.2, 0.2, 0.2]}}, "outward": {"barrier_eV": {"rev-vdW-DF2": 0.06, "RPBE": 0.05, "BEEF-vdW": 0.05, "r²SCAN+rVV10": 0.05, "range": "0.01 eV, of values near zero"}, "rev-vdW-DF2_zero_point_change_to_the_top_eV": -0.04, "rev-vdW-DF2_prefactor_at_300_°C_per_s": "1.1e+13", "log10_rate_constant_per_s": {"rev-vdW-DF2": [12.7, 12.8, 12.9], "RPBE": [12.8, 12.9, 13.0], "BEEF-vdW": [12.8, 12.9, 12.9], "r²SCAN+rVV10": [12.8, 12.9, 13.0], "range": [0.1, 0.1, 0.1]}}, "top_in_rev-vdW-DF2": {"depth_Å": 2.57, "height_over_the_clean_face's_outermost_atoms_Å": -3.27, "nearest_neighbours_Å": {"Si": [1.74, 1.84], "W": [1.75]}, "bader_charge_e": -0.57, "largest_move_of_a_film_atom_Å": 0.22, "strain_energy_of_the_film_without_its_guests_on_the_structures_mesh_eV": 0.34, "wavenumbers_cm-1": "959 1734", "it_and_its_neighbours_Å": "H 0.00 0.00 -3.27; Si 1.48 0.28 -2.39; W -0.99 1.44 -3.13; Si -1.05 -0.90 -4.49"}, "minima_on_its_two_sides_in_rev-vdW-DF2": {"outer": {"is": "shallow", "depth_Å": 1.81, "eV_against_the_top_on_the_structures_mesh": -0.39}, "inner": {"is": "deep", "depth_Å": 2.94, "eV_against_the_top_on_the_structures_mesh": -0.06}}}}, "run_times": ["rev-vdW-DF2 single points on a crystal at several volumes in VASP (3 atoms): 327 s on 16 vCPUs (Intel Xeon).", "RPBE single points on a crystal at several volumes in VASP (3 atoms): 76 s on 16 vCPUs (Intel Xeon).", "BEEF-vdW single points on a crystal at several volumes in VASP (3 atoms): 552 s on 16 vCPUs (AMD EPYC).", "r²SCAN+rVV10 single points on a crystal at several volumes in VASP (3 atoms): 250 s on 16 vCPUs (AMD EPYC).", "a search with the learned potential PET-MAD, 6 runs (68 to 69 atoms): 16 to 970 s each on 16 vCPUs (AMD EPYC, Intel Xeon).", "rev-vdW-DF2 relaxation of a slab in VASP, with the learned potential PET-MAD choosing the steps, 15 runs (68 to 69 atoms): 472 to 1,210 s each on 16 vCPUs (AMD EPYC, Intel Xeon).", "rev-vdW-DF2 single point on a slab in VASP, with Bader's charges by critic2, 7 runs (68 to 69 atoms): 545 to 823 s each on 16 vCPUs (AMD EPYC).", "RPBE, BEEF-vdW and r²SCAN+rVV10 single points on a slab in VASP, 6 runs (68 to 69 atoms): 2,999 to 4,417 s each on 16 vCPUs (AMD EPYC, Intel Xeon).", "rev-vdW-DF2 test for spin in VASP (68 atoms): 1,015 s on 16 vCPUs (AMD EPYC).", "rev-vdW-DF2 test for spin, force constants of a guest, and single point without it in VASP, 5 runs (69 atoms): 1,332 to 2,535 s each on 16 vCPUs (AMD EPYC, Intel Xeon).", "rev-vdW-DF2 search for a saddle in VASP, with the learned potential PET-MAD choosing the steps, 6 runs (69 atoms): 797 to 1,564 s each on 16 vCPUs (AMD EPYC, Intel Xeon).", "rev-vdW-DF2 relaxations from a saddle's two sides in VASP, with the learned potential PET-MAD choosing the steps, 2 runs (69 atoms): 1,113 to 1,359 s each on 16 vCPUs (AMD EPYC, Intel Xeon).", "rev-vdW-DF2 relaxation of a molecule, and its single points in four functionals, in VASP (2 atoms): 132 s on 16 vCPUs (AMD EPYC)."]}